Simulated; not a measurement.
{"formula": "CaZnO2", "space_group": "Pna2_1", "property": "piezoelectric response", "method": {"name": "r²SCAN, from the Berry phases and stresses of strained cells, the Born charges and the vibrations at Γ, at 0 K", "program": "dft", "known_error": "In our tests of r²SCAN on three crystals like wurtzite, d₃₃ was 2 to 20% from the measured one, and a soft crystal's coefficients, or those whose electrons' and atoms' parts largely cancel, can be much further off."}, "notes": ["The coefficients are the independent ones of one domain, in Voigt's notation, with x along a and y in the plane of a and b. e is for a held strain, and d for a free crystal. Both change sign in the inverted crystal.", "The remaining notes are on the crystal's structure and ground state.", "The gap in r²SCAN is typically 20 to 30% too narrow, by our tests."], "caution": "The crystal's structure or ground state is in some doubt; see the notes after the results.", "values": {"largest_longitudinal_e_C_per_m2": 2.25, "largest_longitudinal_d_pC_per_N": 248, "largest_shear_d_pC_per_N": 303, "size_of_hydrostatic_d_pC_per_N": 69.3, "largest_longitudinal_g_mV_m_per_N": 313, "largest_thickness_coupling_k2_percent": 39.5, "largest_shear_thickness_coupling_k2_percent": 80.2, "largest_clamped_film_e31f_C_per_m2": 4.18, "largest_harvesting_figure_GPa": 80.7, "e_C_per_m2": {"e15": -0.3, "e24": -0.3, "e31": -0.64, "e32": -0.79, "e33": 2.25}, "d_pC_per_N": {"d15": -8.0, "d24": -6.6, "d31": -34.8, "d32": -144, "d33": 248}, "elastic_constants_GPa": {"C11": 145, "C12": 117, "C13": 85.7, "C22": 148, "C23": 98.9, "C33": 78.5, "C44": 45.3, "C55": 37.5, "C66": 25.7}}, "structure": {"cell": {"a": 6.136, "b": 7.158, "c": 5.151}, "sites": [["Ca", "4a", 0.1047, 0.1218, 0], ["Zn", "4a", 0.0729, 0.6293, 0.019], ["O", "4a", 0.047, 0.6073, 0.4016], ["O", "4a", 0.1031, 0.1405, 0.4508]], "relaxed_in": "r²SCAN", "starting_structure": "a calculated one from the Alexandria database"}, "ground_state": {"method": "r²SCAN", "program": "dft", "energy_above_hull_meV_per_atom": 91, "magnetic_order": "none"}, "notes_on_the_results": {"notes": ["The longitudinal e is largest in size along c, at +2.25 C/m². Of that, −0.36 comes from the electrons with the atoms held, and +2.61 from the atoms' shifts, to which the vibration at 289 cm⁻¹ (67% O, 17% Zn and 16% Ca, by kinetic energy) gives +1.70.", "A plate's most nearly longitudinal thickness vibration has a coupling k² of up to 39.5%, with the plate's normal along c. Along it, the static permittivity with the cell held is 11.1, and the stiffness against stretching is 78 GPa. A shear thickness vibration's k² is up to 80.2%, with the normal along (x, y, z) = (0.00, 0.64, 0.77). Its motion is along (x, y, z) = (0.00, −0.69, 0.73), with an e of 1.25 C/m² in size and a stiffness at zero field of 4.6 GPa. The static permittivity along that normal is 9.6.", "In a film that its substrate holds in the plane, the transverse coefficient e₃₁,f, which is the charge on its faces for a stretch in the plane, is up to 4.18 C/m² in size, with the film's normal along (x, y, z) = (0.12, 0.43, 0.89). With that normal, e₃₁,f is −4.18 C/m² for a stretch along (x, y, z) = (−0.33, 0.87, −0.37), against −3.07 for one across that. Of the −4.18, +0.74 comes from the electrons with the atoms held, and −4.92 from the atoms' shifts, to which the vibration at 289 cm⁻¹ (67% O, 17% Zn and 16% Ca, by kinetic energy) gives −2.92. The harvesting figure e₃₁,f²/ε is up to 80.7 GPa, with the normal along c, where e₃₁,f is 3.63 C/m² in size and the film's relative permittivity is 18.4.", "In size, the largest longitudinal d is 248 pC/N, along c. The largest voltage coefficient g of a plate with electrodes on its faces, which is d over the free crystal's permittivity, both along its normal, is 313 mV m/N, along c. The largest shear coefficient of any cut is 303 pC/N in size, with the field along (x, y, z) = (0.00, 0.57, 0.82), and the shear in a plane that contains the field. The hydrostatic coefficient, which is the polarisation that an equal pressure on all sides gives, is 69.3 pC/N in size. The least principal strain coefficient for a field along the polar axis is too unsure to count as a result, since a small error in the forces would change it by more than a quarter. The smaller entries of d are as uncertain, though the largest is firm.", "Those oversensitive figures came out as follows: the least principal strain coefficient −144 pC/N.", "The remaining notes are on the crystal's structure and ground state.", "Another structure of this formula, one built by analogy with a form of SrZnO₂, in space group Pnma, lies 57 meV per atom below the crystal."]}, "run_times": {"this_property": ["r²SCAN DFPT Γ-point phonons, permittivity and Born charges with their ground state (16 atoms, 72 k-points, further k-points of its own for the field's response): 51 s on 16 vCPUs (AMD EPYC).", "r²SCAN single point with Berry-phase polarisation, 7 runs (16 atoms, 80 k-points): 17 to 21 s each on 4 vCPUs (AMD EPYC), summing to 2.3 min.", "Together these used 23 vCPU-minutes."]}}